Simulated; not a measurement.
{"title": "H₂O breaking the Si–N back bond of (*N)₃SiF, on amorphous Si₃N₄ with 4.3 F and 4.3 NH per nm², at site 1", "sort": "cleavage of a back bond", "process": "chemical etching, by neutral molecules or atoms in a vacuum, with no ions, light or solvent", "equation": "(*N)₃SiF + H₂O(g) → (*N)₂SiF(OH) + *NH", "notation": "A star marks an atom that is bound to the rest of the solid, a dot a dangling bond, and (g) one molecule or atom in the gas.", "surface": "amorphous Si₃N₄ with 4.3 F and 4.3 NH per nm². The values are those of this slab's site 1 alone, and a glass's other sites can differ widely, even with the same formula.", "molecules": ["H₂O, water"], "series": [{"series": "A molecule breaks one of a surface atom's bonds (the proton's relay: none; the surface: amorphous Si₃N₄ with 4.3 F and 4.3 NH per nm²; the site: 1; the bond: to *N (a back bond); the atom's end groups: F; the atom's bonds to the solid: 3)", "what_changes": "the etchant", "here": "H₂O"}, {"series": "A molecule breaks one of a surface atom's bonds (the etchant: H₂O; the proton's relay: none; the atom's end groups: F; the atom's bonds to the solid: 3; the kind of bond: one to the solid)", "what_changes": "the surface and its site, and where an atom has unlike bonds the one that breaks", "here": "amorphous Si₃N₄ with 4.3 F and 4.3 NH per nm²; site 1; (*N)₃SiF; bond to *N (a back bond)"}, {"series": "A molecule breaks one of a surface atom's bonds (the etchant: H₂O; the proton's relay: none; the surface: amorphous Si₃N₄ with 4.3 F and 4.3 NH per nm²; the site: 1; the atom's end groups at first: F; the kind of bond: one to the solid; the earlier steps' gas: HF)", "what_changes": "the number of earlier steps on that atom", "here": "0, (*N)₃SiF, bond to *N (a back bond)"}], "method": {"slab": "The slab was cut from a glass that learned NEP potentials quenched from the melt, and that r²SCAN+rVV10 relaxed to zero stress. Its lower part is held, and the cut bonds there are capped with H. The learned PET-MAD-S 1.6 annealed both the glass and the slab's top, and r²SCAN+rVV10 then chose among several forms. For this record DFT relaxed all but the 39 held atoms of the slab's 95 (Si₃₁N₄₁H₁₈F₅), in a periodic cell of 10.73 by 10.87 Å at 87° (1.16 nm²) that is 25 Å high. The cell's sides and the held atoms' places were set beforehand, with our DFT code, another plane-wave PAW code.", "dft": "Plane-wave PAW DFT in VASP 6.6.1, with a cutoff of 500 eV, the Γ point alone, Gaussian smearing of 0.01 eV and a dipole correction. Each gas is one molecule in a box, at the same cutoff. The PAW datasets are VASP's F_GW_new, H_GW, N_GW_new, O_GW_new and Si, whose projectors are applied in real space on slabs. Structures were converged on r²SCAN+rVV10's own forces, to 0.03 eV/Å unless a doubt says otherwise, by our optimiser, in which a learned potential only chooses the next point. Each energy is then a single point from a fresh start, with its total moment held at a whole number. Where a closed shell on a slab had orbitals that polarise easily, or a narrow gap, a start with opposed moments was tried too, and a triplet if that won, if the gap was narrow or, in r²SCAN+rVV10, if one atom had filled and empty levels close together. A molecule with a small gap was tried at other total moments. Other methods began from r²SCAN+rVV10's moments, and on a slab kept an open shell's total. The lowest state is given, and that search can miss a lower one. The values in HSE06-D3(BJ), rev-vdW-DF2 and RPBE are such single points on r²SCAN+rVV10's structures, and not those methods' own minima or saddles. RPBE has no dispersion term, so can put a state that dispersion binds, as it does a large adsorbed molecule, far too high. Short launches in RPBE start each run, seed its spins, and print the charges of r²SCAN+rVV10's orbitals, which they then hold still. Their energies and forces, of which VASP can warn, aren't used. HSE06's exact exchange is on VASP's coarser grid (PRECFOCK = Fast), which by an estimate puts about 1% of such cases off by 0.02 to 0.05 eV, or over 10% of a small value.", "search": "Paths were searched with the potential PET-MAD (PET-MAD-S 1.6, learned from r²SCAN without spin), with D3(BJ) added. From 3 choices of reacting atoms it relaxed 112 poses with the bonds half made, tried to climb from 16 of them to saddles, and drove the bonds from 10 other starts, and found 23 paths, repeats included. 5 of the lowest paths were then tried in DFT. The record gives one that runs downhill from the gas if there is one, and otherwise the lowest, preferring those without side reactions. Each saddle has a negative curvature in DFT, and was followed down on both sides. A lower path, or another reaction altogether, may exist. Any barrier between the gas and the path's start wasn't searched for in DFT. Beside those counts, a second search from 33 new starts, with another learned potential, offered DFT two further paths. The lowest product was also sought by a second search, from new starts.", "zero_point_terms": "They are harmonic, from the vibrations of 10 atoms at and around the reacting bonds, with all the others held. DFT's are from central differences of 0.03 Å, which soften the turning of an X–H, so that a free H₂'s or HF's reads up to about 200i cm⁻¹. "}, "known_errors": ["Where 17 saddles from the same search were set against experiments, mostly for small molecules on silicon and metals, r²SCAN+rVV10's energy from the gas was off by 0.38 eV on average (70% of their mean size), and too low in 16. Against seven measured activation energies of eliminations from silanes, halodisilanes and germanes in the gas, r²SCAN+rVV10 with zero-point terms was off by 0.18 eV on average (8%), and missed our mark on the changes between like reactions (0.28 eV off, or about 100% of their mean size). On those molecules ωB97M-V (7%) and CCSD(T) (5%) met our marks. The highest step of one atom's removal didn't predict the measured activation energies of eight whole etches of Si and SiO₂, and missed our mark. Three of those, all by halogens or their atoms, had a stage for which no path to a stable product was found, and the other five were off by 0.8 eV on average (about 80%). These checks, and any counts of repeated searches, are from calculations in our DFT code, another code. The quickest 26 of 28 steps that were searched afresh in both codes had the same sort of outcome, though in one a search found only a part of the path. Their r²SCAN+rVV10 barriers and other energies differed by a mean 0.018 eV (under 2%), and by at most 0.05 eV but for two reaction energies (0.13 and 0.28 eV), whose searches probably found different products. The other 2 weren't compared.", "In a random 44 steps with a whole barrier, a harder search from another seed moved that by a mean 0.04 eV (3%), and lowered no highest saddle by over 0.05 eV, but in two it found only a barrier 0.3 or 0.5 eV (5 or 48%) higher. Of eight with a partial or stray path, it lowered one by 1.05 eV (75% of those barriers' mean). Of 11 with no barrier, it gave a saddle in one. ", "Energies are electronic ones, extrapolated to no smearing, with no zero-point, thermal or entropy terms and no spin–orbit coupling. They hold for this slab and coverage, and the slab's size wasn't varied for this case."], "doubts": ["This is one patch of 1.2 nm² of one glass, whose sites differ from each other and from other patches'. Its top has tetrahedra that share an edge, which may be unusually reactive.", "Some of these results are doubtful; see the notes after them."], "reacting_bonds": {"mechanism_searched": "The reacting Si atom gains OH, and the N atom from which it parts gains H.", "site_and_mechanism": "directly", "bonds_to_form": ["Si71–O96", "N58–H97"], "bonds_to_break": ["O96–H97", "Si71–N58"]}, "outcome": "One saddle was found on the path.", "values": [{"quantity": "barrier", "definition": "The energy of the saddle less that of the adsorbed complex. The path itself starts 0.49 eV above the latter, and no barrier between those two was calculated.", "eV": {"r²SCAN+rVV10": 0.87, "HSE06-D3(BJ)": 0.95, "rev-vdW-DF2": 0.83, "RPBE": 1.02}, "agreement": "The slab's 3 methods with dispersion span 0.12 eV, or 14% of r²SCAN+rVV10's value.", "zero_point_term_to_add_eV": {"r²SCAN+rVV10": -0.04}}, {"quantity": "saddle's energy from the gas", "definition": "The energy of the saddle less that of the reactants apart. It's negative where the saddle lies below the gas's level.", "eV": {"r²SCAN+rVV10": 0.23, "HSE06-D3(BJ)": 0.33, "rev-vdW-DF2": 0.25, "RPBE": 0.82}, "agreement": "The slab's 3 methods with dispersion agree on the sign, and span 0.10 eV, or 43% of r²SCAN+rVV10's value. RPBE, without dispersion, has the same sign as r²SCAN+rVV10.", "zero_point_term_to_add_eV": {"r²SCAN+rVV10": 0.06}}, {"quantity": "reverse barrier", "definition": "The energy of the saddle less that of the path's end.", "eV": {"r²SCAN+rVV10": 1.92, "HSE06-D3(BJ)": 1.92, "rev-vdW-DF2": 1.73, "RPBE": 1.96}, "agreement": "The slab's 3 methods with dispersion span 0.19 eV, or 10% of r²SCAN+rVV10's value.", "zero_point_term_to_add_eV": {"r²SCAN+rVV10": -0.04}}, {"quantity": "adsorption energy", "definition": "The energy of the adsorbed complex less that of the reactants apart. It's negative where the gas binds, before it reacts. Only places near the reacting sites were searched.", "eV": {"r²SCAN+rVV10": -0.64, "HSE06-D3(BJ)": -0.61, "rev-vdW-DF2": -0.58, "RPBE": -0.2}, "agreement": "The slab's 3 methods with dispersion agree on the sign, and span 0.06 eV, or 9% of r²SCAN+rVV10's value. RPBE, without dispersion, has the same sign as r²SCAN+rVV10.", "zero_point_term_to_add_eV": {"r²SCAN+rVV10": 0.1}}, {"quantity": "reaction energy", "definition": "The energy of the path's end less that of the reactants apart. It's negative where the step releases energy. The product is the minimum in which this path ends, and may not be the lowest.", "eV": {"r²SCAN+rVV10": -1.69, "HSE06-D3(BJ)": -1.58, "rev-vdW-DF2": -1.48, "RPBE": -1.14}, "agreement": "The slab's 3 methods with dispersion agree on the sign, and span 0.21 eV, or 12% of r²SCAN+rVV10's value. RPBE, without dispersion, has the same sign as r²SCAN+rVV10.", "zero_point_term_to_add_eV": {"r²SCAN+rVV10": 0.1}}], "rate_constants": {"about": "log₁₀ of rates in s⁻¹ over one saddle at one site, by harmonic transition-state theory. Each takes its method's energies, and r²SCAN+rVV10's quantum vibrations of the atoms that the zero-point terms cover, with those under 50 cm⁻¹ raised to that. The spread is that of the methods with dispersion. It isn't the whole error, since tunnelling, other paths, anharmonic motion and the other atoms' entropy are left out. None is given where a barrier is too low for the theory, or from a molecule that the method binds by under 3kT. They haven't been checked against measurements, and aren't rates of growth or etching.", "tables": [{"of": "From the gas over the saddle. It's for a free site and an ideal gas at 1 Torr, and holds while adsorbed molecules mostly desorb again. None is given where they would mostly fill the site.", "rates": [{"celsius": 25, "log10_per_second": {"r²SCAN+rVV10": -2.8, "HSE06-D3(BJ)": -4.6, "rev-vdW-DF2": -3.2, "RPBE": -12.8}, "spread_in_decades": 1.8}, {"celsius": 250, "log10_per_second": {"r²SCAN+rVV10": -1.1, "HSE06-D3(BJ)": -2.1, "rev-vdW-DF2": -1.3, "RPBE": -6.8}, "spread_in_decades": 1.0}, {"celsius": 600, "log10_per_second": {"r²SCAN+rVV10": -0.1, "HSE06-D3(BJ)": -0.7, "rev-vdW-DF2": -0.2, "RPBE": -3.5}, "spread_in_decades": 0.6}]}, {"of": "From the adsorbed complex over the saddle. The molecule can desorb instead, so this doesn't rank gases by how readily they react.", "rates": [{"celsius": 25, "log10_per_second": {"r²SCAN+rVV10": -2.1, "HSE06-D3(BJ)": -3.4, "rev-vdW-DF2": -1.4, "RPBE": -4.6}, "spread_in_decades": 2.0}, {"celsius": 250, "log10_per_second": {"r²SCAN+rVV10": 3.7, "HSE06-D3(BJ)": 3.0, "rev-vdW-DF2": 4.1, "RPBE": null}, "spread_in_decades": 1.1}, {"celsius": 600, "log10_per_second": {"r²SCAN+rVV10": 6.8, "HSE06-D3(BJ)": 6.3, "rev-vdW-DF2": 7.0, "RPBE": null}, "spread_in_decades": 0.7}]}, {"of": "Backwards from the path's end over the saddle.", "rates": [{"celsius": 25, "log10_per_second": {"r²SCAN+rVV10": -19.9, "HSE06-D3(BJ)": -19.9, "rev-vdW-DF2": -16.7, "RPBE": -20.5}, "spread_in_decades": 3.2}, {"celsius": 250, "log10_per_second": {"r²SCAN+rVV10": -6.5, "HSE06-D3(BJ)": -6.4, "rev-vdW-DF2": -4.6, "RPBE": -6.8}, "spread_in_decades": 1.9}, {"celsius": 600, "log10_per_second": {"r²SCAN+rVV10": 0.6, "HSE06-D3(BJ)": 0.6, "rev-vdW-DF2": 1.7, "RPBE": 0.4}, "spread_in_decades": 1.1}]}]}, "notes": ["A separate search over sites and conformers found no product of this equation alone that lies more than 0.05 eV below this path's."], "states": {"about": "All of these are r²SCAN+rVV10's, unless a key names another method. An atom's number is its place in the cell, and a bonded neighbour is any atom within about 1.3 times the sum of the covalent radii, which at a saddle can be a mere contact. Energies count from the surface before the step, with any arriving gas far away. An imaginary wavenumber is from DFT's curvature along a direction that the optimiser's model gave, so its size is roughly a lower limit. Stiff vibrations are the harmonic ones above 1300 cm⁻¹, of the atoms around the reacting bonds alone. A slab's gap and edges are those of the whole thin slab at its k-points, surface states and underside included, so they aren't the material's own. Where a molecule has no bound empty level, its LUMO is a state of its box. The dipole is the whole cell's, and is positive where its positive end is on top. Bader's charges are from VASP's smooth valence density, in basins that critic2 found, and in tests lay up to 0.23 e from those of our DFT code (about 6% of Si's, and 10% of H's). ", "in_order": [{"state": "the surface before the step", "is": "a minimum", "lengths_Å": {"Si71–N58": 1.8}, "bonded_neighbours_Å": {"N58": "Si61 1.74, Si41 1.75, Si71 1.80", "Si71": "F95 1.58, N66 1.73, N70 1.77, N58 1.80"}, "bader_charges_e": {"N58": -2.29, "Si71": 3.12}, "gap_eV": {"r²SCAN+rVV10": 4.04, "HSE06-D3(BJ)": 4.97}, "band_edges_from_the_vacuum_eV": {"r²SCAN+rVV10": {"highest_filled": -6.24, "lowest_empty": -2.2}, "HSE06-D3(BJ)": {"highest_filled": -6.93, "lowest_empty": -1.96}}, "dipole_e_Å": -0.63}, {"state": "the arriving gas", "is": "a molecule of H₂O", "lengths_Å": {"O96–H97": 0.96}, "stiff_vibrations_per_cm": [1629, 3778, 3882], "bonded_neighbours_Å": {"O96": "H97 0.96, H98 0.96", "H97": "O96 0.96"}, "bader_charges_e": {"O96": -1.25, "H97": 0.62}, "homo_lumo_gap_eV": {"r²SCAN+rVV10": 7.19, "HSE06-D3(BJ)": 7.95}}, {"state": "the adsorbed complex", "is": "a minimum off the path, the lowest that was found with the gas whole, which may lie at another site", "energy_eV": -0.64, "lengths_Å": {"O96–H97": 0.98, "O96–H87": 1.85, "H97–N72": 2.05}, "stiff_vibrations_per_cm": [1649, 3531, 3795], "bonded_neighbours_Å": {"N72": "H90 1.01, Si69 1.74, Si59 1.75", "H87": "N68 1.03", "O96": "H98 0.96, H97 0.98", "H97": "O96 0.98"}, "bader_charges_e": {"N72": -1.96, "H87": 0.56, "O96": -1.3, "H97": 0.66, "sum over the atoms from the gas": 0.0}, "gap_eV": {"r²SCAN+rVV10": 4.03, "HSE06-D3(BJ)": 4.96}, "dipole_e_Å": -0.73}, {"state": "the path's start", "is": "a minimum", "energy_eV": -0.14, "lengths_Å": {"Si71–O96": 2.0, "N58–H97": 2.68, "O96–H97": 0.97, "Si71–N58": 1.84}}, {"state": "the saddle", "is": "a saddle", "energy_eV": 0.23, "lengths_Å": {"Si71–O96": 1.83, "N58–H97": 1.62, "O96–H97": 1.02, "Si71–N58": 2.34}, "angles_deg": {"H97–O96–Si71": 95, "N58–Si71–O96": 70, "O96–H97–N58": 132, "Si71–N58–H97": 64}, "imaginary_wavenumber_per_cm": 210, "stiff_vibrations_per_cm": [1598, 2346, 2736], "bonded_neighbours_Å": {"N58": "Si61 1.68, Si41 1.71, Si71 2.34", "Si71": "F95 1.60, N70 1.76, N66 1.79, N58 2.34, O96 1.83", "O96": "H97 1.02, H98 1.04, Si71 1.83", "H97": "O96 1.02"}, "bader_charges_e": {"N58": -2.18, "Si71": 3.08, "O96": -1.43, "H97": 0.66, "sum over the atoms from the gas": -0.11}, "gap_eV": {"r²SCAN+rVV10": 4.19, "HSE06-D3(BJ)": 5.07}, "dipole_e_Å": -0.6}, {"state": "the path's end", "is": "a minimum", "energy_eV": -1.69, "lengths_Å": {"Si71–O96": 1.63, "N58–H97": 1.02, "O96–H97": 2.01, "Si71–N58": 3.34}, "stiff_vibrations_per_cm": [3465, 3830], "bonded_neighbours_Å": {"N58": "H97 1.02, Si61 1.69, Si41 1.70", "Si71": "F95 1.59, O96 1.63, N70 1.73, N66 1.74", "O96": "H98 0.96, Si71 1.63", "H97": "N58 1.02"}, "bader_charges_e": {"N58": -2.04, "Si71": 3.18, "O96": -1.45, "H97": 0.51, "sum over the atoms from the gas": -0.29}, "gap_eV": {"r²SCAN+rVV10": 4.16, "HSE06-D3(BJ)": 5.03}, "dipole_e_Å": -0.37}]}, "structures": {"about": "Positions in Å of the reacting groups and the atoms that hold them, with the vacuum along +z. The minima and saddles are r²SCAN+rVV10's. The slab is periodic in its plane, so two bonded atoms may be printed a cell apart.", "the path's start": "Si41 10.51 0.30 10.91; N58 10.43 1.39 12.27; Si61 9.40 2.77 12.24; N66 12.90 2.65 12.52; N70 13.06 -0.01 13.35; Si71 11.89 1.39 13.38; F95 11.62 2.44 14.58; O96 10.85 0.28 14.69; H97 9.99 0.69 14.81; H98 10.76 -0.73 14.51", "the saddle": "Si41 10.49 0.33 10.92; N58 10.31 1.43 12.22; Si61 9.36 2.81 12.20; N66 12.88 2.62 12.54; N70 13.20 -0.09 13.39; Si71 12.20 1.34 13.60; F95 12.49 2.09 14.98; O96 10.79 0.50 14.40; H97 10.12 0.71 13.66; H98 10.85 -0.55 14.42", "the path's end": "Si41 10.49 0.30 10.90; N58 10.13 1.41 12.14; Si61 9.30 2.88 12.19; N66 13.02 2.65 12.64; N70 13.38 -0.13 13.44; Si71 12.95 1.48 13.93; F95 14.05 1.89 15.01; O96 11.49 1.54 14.64; H97 10.31 1.06 13.08; H98 11.37 1.04 15.45"}, "notes_on_the_results": {"doubts": ["The path's start lies 0.49 eV above the adsorbed complex. No path up to it was converged, so a higher saddle may lie there."]}, "run_times": ["search for the lowest product with the learned potential PET-MAD and D3(BJ) (98 atoms): 307 s on 16 vCPUs (Intel Xeon).", "search for the step's paths with the learned potential PET-MAD and D3(BJ) (98 atoms): 3,086 s on 16 vCPUs (AMD EPYC).", "starts for a second search with the learned potential PET-MAD and D3(BJ) (98 atoms): 380 s on 8 vCPUs (AMD EPYC).", "searches for saddles and their ends with a learned potential, and not DFT (98 atoms): 99 s on one shared H100.", "single points on a second search's paths with the learned potential PET-MAD and D3(BJ) (98 atoms): 114 s on 4 vCPUs (AMD EPYC).", "r²SCAN+rVV10 relaxation in VASP, with the learned potential PET-MAD choosing the steps, 7 runs (95 to 98 atoms): 179 to 668 s each on 32 vCPUs (AMD EPYC, Intel Xeon).", "r²SCAN+rVV10 single point in VASP, after a rough start in RPBE, 10 runs (95 to 98 atoms): 165 to 259 s each on 32 vCPUs (AMD EPYC, Intel Xeon).", "r²SCAN+rVV10 relaxation of a molecule in VASP, with the learned potential PET-MAD choosing the steps (3 atoms): 79 s on 8 vCPUs (AMD EPYC).", "r²SCAN+rVV10 single point of a molecule in VASP, after a rough start in RPBE (3 atoms): 91 s on 8 vCPUs (AMD EPYC).", "r²SCAN+rVV10 search for saddles and their ends in VASP, with the learned potential PET-MAD choosing the steps (98 atoms): 2,177 s on 32 vCPUs (AMD EPYC).", "first guesses at the step's saddles with the learned potential PET-MAD and D3(BJ) (98 atoms): 242 s on 16 vCPUs (Intel Xeon).", "relaxations with a learned potential, and not DFT (98 atoms): 32 s on one shared H100.", "checks of the proposed structures with the learned potential PET-MAD and D3(BJ) (98 atoms): 24 s on 8 vCPUs (AMD EPYC).", "rev-vdW-DF2 single point of a molecule in VASP, after a rough start in RPBE (3 atoms): 38 s on 8 vCPUs (Intel Xeon).", "RPBE single point of a molecule in VASP, after a rough start in RPBE (3 atoms): 19 s on 8 vCPUs (Intel Xeon).", "HSE06-D3(BJ) single point of a molecule in VASP, after a rough start in RPBE (3 atoms): 25 s on 8 vCPUs (Intel Xeon).", "rev-vdW-DF2 single point in VASP, after a rough start in RPBE, 4 runs (95 to 98 atoms): 112 to 154 s each on 16 vCPUs (AMD EPYC, Intel Xeon).", "RPBE single point in VASP, after a rough start in RPBE, 4 runs (95 to 98 atoms): 92 to 302 s each on 16 vCPUs (AMD EPYC, Intel Xeon).", "HSE06-D3(BJ) single point in VASP, after a rough start in RPBE, 4 runs (95 to 98 atoms): 184 to 242 s each on 32 vCPUs (AMD EPYC, Intel Xeon).", "r²SCAN+rVV10 force constants by finite differences in VASP, 4 runs (95 to 98 atoms): 1,586 to 5,294 s each on 32 vCPUs (AMD EPYC, Intel Xeon).", "r²SCAN+rVV10 force constants by finite differences in VASP (3 atoms): 425 s on 8 vCPUs (Intel Xeon)."]}